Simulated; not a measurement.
{"formula": "Pd5PtSn4", "space_group": "Immm", "property": "plasma frequency and Fermi velocity", "method": {"name": "r²SCAN", "program": "The DFT code and BoltzTraP2 26.3.1", "known_error": "In our tests on 28 metals, its plasma frequencies missed the measured ones by 13% in the median and were mostly too high, most of all in the magnets Fe and FeSn, at 1.7 and 2.6 times the measured."}, "notes": ["BoltzTraP2 interpolated the bands from 3749 irreducible k-points. The sums over the Fermi surface are at 300 K, without spin–orbit coupling. The plasma frequency is Drude's, unscreened. All electrons are taken to have one mean free path λ, which isn't calculated. Correlations that make electrons heavier are left out."], "structure": {"cell": {"a": 3.932, "b": 8.675, "c": 10.823}, "sites": [["Pd", "2a", 0, 0, 0], ["Pd", "8l", 0, 0.3001, 0.341], ["Pt", "2c", 0.5, 0.5, 0], ["Sn", "4g", 0, 0.298, 0], ["Sn", "4i", 0, 0, 0.2485]], "relaxed_in": "r²SCAN", "starting_structure": "a calculated one from the Alexandria database"}, "values": {"plasma_frequency_eV": 4.42, "rms_fermi_velocity_1e5_m_per_s": 6.94, "resistivity_times_mean_free_path_1e-16_ohm_m2": 18.2, "lowest_plasma_frequency_eV": 4.05, "highest_plasma_frequency_eV": 4.83, "resistivity_times_mean_free_path_along_best_axis_1e-16_ohm_m2": 15.6, "resistivity_times_mean_free_path_along_worst_axis_1e-16_ohm_m2": 22.6}, "ground_state": {"method": "r²SCAN", "program": "dft", "energy_above_hull_meV_per_atom": 93, "magnetic_order": "none"}, "notes_on_the_results": {"notes": ["The plasma frequency is 4.83 eV along a, 4.35 along b and 4.05 along c, with a root mean square of 4.42. On their own k-mesh, these sums have 0.29 states per eV and atom at the Fermi level.", "The resistivity times λ is 15.6 × 10⁻¹⁶ Ω m² along a, 17.8 along b and 22.6 along c, with a harmonic mean of 18.2."]}, "run_times": {"this_property": ["r²SCAN single point with band energies, 13 runs (10 atoms, 288 k-points): from 7 s (bands at 78 k-points) to 64 s (bands at 937 k-points) on 16 vCPUs, summing to 6.4 min.", "BoltzTraP2, band interpolation and Boltzmann transport, 4 runs (10 atoms, 5 bands): from 5 s (78 irreducible k-points) to 11 s (1,272 irreducible k-points) on 4 vCPUs (Intel Xeon), summing to 30 s.", "BoltzTraP2, band interpolation and Boltzmann transport (10 atoms, 5 bands, 3,749 irreducible k-points): 45 s on 32 vCPUs (AMD EPYC).", "Together these used 2.1 vCPU-hours."]}}